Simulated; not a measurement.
{"formula": "BiZrSbO6", "space_group": "P-31c", "property": "electronic permittivity and Born charges", "method": {"name": "HSE06 perturbation theory, with the ions held, on the structure from r²SCAN", "program": "dft", "known_error": "In our tests of HSE06 on 19 crystals without moments, the electronic permittivity was typically 2% from the measured one, and at worst 35% too low."}, "notes": ["The indices and the reflectance, at normal incidence, hold well below the gap and above the vibrations, and the polarisability is by Clausius and Mossotti's relation. A single permittivity is a mean over directions, and the single index and the reflectance follow from the mean electronic permittivity. The principal indices are listed lowest first, and the birefringence is their spread.", "Tensors have x along a and y in the plane of a and b, and a Born tensor is that of the atom at its site's listed position, with a row for each direction of the field.", "The structure's stability wasn't tested in HSE06.", "The values leave out spin–orbit coupling.", "The remaining notes are on the crystal's structure and ground state.", "With spin–orbit coupling a gap in r²SCAN is usually too narrow, so it needn't be nearer the real one than the gap without."], "structure": {"cell": {"a": 5.432, "c": 9.808}, "sites": [["Bi", "2b", 0, 0, 0], ["Zr", "2c", "1/3", "2/3", 0.25], ["Sb", "2d", "2/3", "1/3", 0.25], ["O", "12i", 0.0157, 0.3717, 0.6389]], "relaxed_in": "r²SCAN", "starting_structure": "a calculated one from the Alexandria database"}, "values": {"electronic_permittivity": 4.57, "refractive_index": 2.14, "principal_refractive_indices": [2.086, 2.163, 2.163], "birefringence": 0.077, "reflectance_below_the_gap": 0.131, "electronic_polarisability_Å3_per_formula_unit": 16.3, "electronic_permittivity_tensor": [[4.68, 0, 0], [0, 4.68, 0], [0, 0, 4.35]], "born_charges_e": [{"site": "Bi", "mean": 5.15, "tensor": [[4.99, 0.07, 0], [-0.07, 4.99, 0], [0, 0, 5.49]]}, {"site": "Zr", "mean": 5.33, "tensor": [[5.85, 0, 0], [0, 5.85, 0], [0, 0, 4.28]]}, {"site": "Sb", "mean": 4.99, "tensor": [[5.35, 0, 0], [0, 5.35, 0], [0, 0, 4.28]]}, {"site": "O", "mean": -2.58, "tensor": [[-2.78, 0.05, 0.81], [0.04, -2.62, -1.09], [0.78, -1.08, -2.34]]}]}, "ground_state": {"method": "r²SCAN", "program": "dft", "energy_above_hull_meV_per_atom": 89, "magnetic_order": "none"}, "notes_on_the_results": {"notes": ["The remaining notes are on the crystal's structure and ground state.", "Without spin–orbit coupling, a wide gap in r²SCAN of an oxide of Bi is typically within about 10% of the measured edge of absorption."]}, "run_times": {"this_property": ["HSE06 single point (18 atoms, 32 k-points): 27 s on 16 vCPUs (Intel Xeon).", "HSE06 DFPT permittivity and Born charges with their ground state (18 atoms, 32 k-points, further k-points of its own for the field's response): 59 s on 32 vCPUs (Intel Xeon).", "Together these used 39 vCPU-minutes."]}}